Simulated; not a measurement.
{"formula": "C4H2O4Pb", "space_group": "P2_1/c", "property": "relaxed structure and formation energy", "method": {"name": "r²SCAN+rVV10", "program": "dft", "known_error": "On molecular and organic crystals with hydrogen in our tests, none with a Hubbard U, it put 14 formation energies 0.1 eV per atom below their measured enthalpies, and made volumes 5% too small, on average. Its competing phases and elements may have used one too. Put on one zero, their energies agreed within 0.13 meV per atom in nine of ten, but about one magnetic run in fifty ended in another state."}, "notes": ["The values with spin–orbit coupling rest on a further run, with no atom moved. All the others leave it out. In our tests on four compounds of Pb, formation energies lay 0.12 eV per atom below measured enthalpies on average without the coupling, and 0.03 below with it.", "The hull is built from a list of measured and predicted phases of these elements, in the same method. Most of those were relaxed by a learned potential and then loosely by DFT, which in a few left the potential's cell as it was.", "Without spin–orbit coupling, which lowers free atoms of Tl, Pb, Bi and Po, the cohesive energy is too high.", "An organic compound can lie far above the hull and still keep, since its bonds change only over high barriers.", "The groups are judged by their atoms' distances, and leave out bonds to metals.", "A label such as H1 counts that element's sites, in the structure's order.", "The formation energy is relative to fcc Pb, H₂ molecules, graphite and O₂ molecules.", "Our list of phases has no other structure of this formula, so none was compared.", "The gap in r²SCAN+rVV10 is typically 20 to 30% too narrow, by our tests."], "values": {"formation_energy_eV_per_atom": -0.78, "energy_above_hull_meV_per_atom": 207, "cohesive_energy_eV_per_atom": 5.33, "band_gap_eV": 3.42, "gap_is_direct": true, "least_direct_gap_eV": 3.42, "density_g_per_cm3": 4.18, "volume_Å3_per_atom": 11.6, "magnetic_order": "none", "formation_energy_with_spin_orbit_eV_per_atom": -0.75, "band_gap_with_spin_orbit_eV": 3.34, "least_direct_gap_with_spin_orbit_eV": 3.34, "covalent_groups_of_non_metals_per_formula_unit": {"C4H2O4": 1}, "dimensions_of_bonding": 2, "is_polar": false, "nearest_neighbours_Å": {"H–C": 1.08, "C–O": 1.26, "Pb–O": 2.45}, "neighbours": {"Pb": "7 O at 2.45 to 2.80 Å [1 more O at 3.06 Å]", "H1 and H2": "1 C at 1.08 to 1.09 Å", "C1 and C2": "2 O at 1.26 to 1.29 Å (121 to 122° apart) and 1 C at 1.47 to 1.49 Å", "C3 and C4": "1 H at 1.08 to 1.09 Å and 2 C at 1.34 to 1.49 Å (C–C–C 122 to 126°)", "O1 and O3": "1 C at 1.26 to 1.29 Å and 2 Pb at 2.46 to 2.80 Å", "O2": "1 C at 1.27 Å and 2 Pb at 2.45 and 2.75 Å", "O4": "1 C at 1.26 Å and 1 Pb at 2.50 Å (C–O–Pb 92°)"}, "shortest_distances_of_other_pairs_Å": {"Pb–C": 2.84, "Pb–Pb": 3.78}, "lowest_mixture_of_other_formulas": [{"formula": "PbCO3", "space_group": "Pnma", "share_of_atoms": 0.455, "formation_energy_eV_per_atom": -1.531, "structure_is_from": "the Materials Project"}, {"formula": "H2O", "space_group": "R-3", "share_of_atoms": 0.273, "formation_energy_eV_per_atom": -1.067, "structure_is_from": "the Materials Project"}, {"formula": "C", "share_of_atoms": 0.273}], "energy_above_that_mixture_meV_per_atom": 207}, "measured": ["Measured at an unlisted temperature: a = 9.920 Å, b = 6.979 Å, c = 8.293 Å and β = 111.09° (Bonhomme et al., Inorganic Chemistry, 2005; COD 4309744). The relaxed volume is 4.7% smaller. In the measured cell, the relaxed fractional coordinates put every atom but H within 0.09 Å of its measured place, and every H within 0.27 Å. A measured place of H is often rough, above all where it was found with X-rays, which hardly see H and put it too near the atom that it is bonded to.", "Measured: volume 12.17 Å³/atom (293 K, diffraction)."], "structure": {"cell": {"a": 9.682, "b": 6.851, "c": 8.215, "beta": 110.54}, "sites": [["Pb", "4e", 0.0885, 0.185, 0.3969], ["H", "4e", 0.4342, 0.7238, 0.493], ["H", "4e", 0.516, 0.5681, 0.7763], ["C", "4e", 0.2022, 0.6356, 0.4053], ["C", "4e", 0.301, 0.0468, 0.259], ["C", "4e", 0.3559, 0.6412, 0.5336], ["C", "4e", 0.4021, 0.557, 0.6903], ["O", "4e", 0.1184, 0.721, 0.8951], ["O", "4e", 0.1643, 0.0081, 0.8006], ["O", "4e", 0.1656, 0.068, 0.1592], ["O", "4e", 0.3456, 0.1073, 0.4131]], "relaxed_in": "r²SCAN+rVV10", "before_relaxation": {"source": "a measured one from the Crystallography Open Database", "space_group": "P2_1/c", "cell": {"a": 9.92, "b": 6.979, "c": 8.293, "beta": 111.09}, "sites": [["Pb", "4e", 0.089, 0.1839, 0.3932], ["H", "4e", 0.417, 0.7008, 0.5031], ["H", "4e", 0.4919, 0.5577, 0.7586], ["C", "4e", 0.1962, 0.634, 0.4097], ["C", "4e", 0.2979, 0.0512, 0.2596], ["C", "4e", 0.3487, 0.636, 0.5353], ["C", "4e", 0.3942, 0.5511, 0.6909], ["O", "4e", 0.1175, 0.724, 0.8973], ["O", "4e", 0.1567, 0.0068, 0.8037], ["O", "4e", 0.1646, 0.0725, 0.1622], ["O", "4e", 0.3435, 0.1098, 0.4129]]}}, "notes_on_the_results": {"notes": ["DFT reaches this structure both by itself and after a learned potential has taken the relaxation's first steps. No distortion of lower symmetry was looked for, except any that an order of spins or orbitals brings, so the crystal may be unstable against one.", "Through its 7 O, Pb shares edges with 2 Pb, and corners with 2 Pb. That count leaves out C.", "The strongest bonds, judged by their lengths, form layers, and the shortest contact between those is H–O at 2.31 Å. Between atoms other than H it is O–O at 3.19 Å.", "The relaxed crystal is itself among the listed phases, and the Materials Project or the COD lists a sample in its space group.", "No moments survive from a start with parallel spins.", "The band gap is direct, at the zone-boundary point k = (0.5, 0, 0). Here k is in the reciprocal axes of the conventional cell."]}, "run_times": {"relaxation_and_ground_state": ["The learned potential PET-MAD, first guess at the structure, which DFT may not use (44 atoms): 16 s on 4 vCPUs (Intel Xeon).", "r²SCAN+rVV10 single point, 3 runs (44 atoms): from 8 s (18 k-points) to 42 s (24 k-points, spin-polarised) on 16 vCPUs, summing to 63 s.", "r²SCAN+rVV10 relaxation, 3 runs (44 atoms): from 15 s (80 k-points, 2 steps) to 34 s (18 k-points, 10 steps) on 16 vCPUs (AMD EPYC), summing to 78 s.", "r²SCAN+rVV10 single point with band energies, 2 runs (44 atoms, 24 k-points): 12 s (bands at 5 k-points) and 19 s (bands at 61 k-points) on 16 vCPUs (AMD EPYC).", "r²SCAN+rVV10+SOC single point with band energies (44 atoms, 18 k-points, bands at 12 k-points): 40 s on 16 vCPUs (AMD EPYC).", "Together these used 58 vCPU-minutes."]}}